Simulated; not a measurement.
{"formula": "Rb4V3F10", "space_group": "I4/mmm", "property": "effective masses", "method": {"name": "r²SCAN+U without spin–orbit coupling or phonons, as the bare bands' conductivity masses, averaged over each edge's carriers at 300 K", "program": "The DFT code and BoltzTraP2 26.3.1"}, "notes": ["A carrier's mass is the harmonic mean over directions.", "The distance to the next band is the least at one k-point, among the states within 0.1 eV of the edge.", "The moments are held in their order, which a real crystal may have lost at 300 K. Another order, even of nearly the same energy, can halve or double a heavy mass.", "Values are capped at 50 mₑ. A heavier mass is only rough, and the interpolation's noise can make it far too light.", "These masses can depend strongly on the U, and with the same U two codes differed by a quarter in one of our tests. Real carriers in such a crystal may hop as small polarons, which are left out.", "The remaining notes are on the crystal's structure and ground state.", "In our tests on five chlorides and bromides, the gap in r²SCAN with a U was up to 1.5 eV too narrow. We have tested no fluoride, whose gap may be several eV too narrow.", "r²SCAN+U can choose the wrong magnetic order, or give one to a crystal that really has none."], "caution": "Some of these results are doubtful; see the notes after them.", "values": {"electron_mass_mₑ": 0.66, "electron_masses_by_direction_mₑ": {"in the ab plane": 0.54, "along c": 1.2}, "electron_density_of_states_mass_mₑ": 0.65, "effective_density_of_conduction_states_at_300_K_per_cm3": 1.3e+19, "distance_to_the_next_conduction_band_of_its_spin_eV": 0.68, "hole_mass_mₑ": "over 50", "hole_masses_by_direction_mₑ": {"in the ab plane": "over 50", "along c": "over 50"}, "hole_density_of_states_mass_mₑ": "over 50", "distance_to_the_next_valence_band_of_its_spin_eV": 0.0}, "structure": {"cell": {"a": 4.185, "c": 30.558}, "sites": [["Rb", "4e", 0, 0, 0.2969], ["Rb", "4e", 0, 0, 0.4317], ["V", "2a", 0, 0, 0], ["V", "4e", 0, 0, 0.1375], ["F", "4c", 0, 0.5, 0], ["F", "4e", 0, 0, 0.0686], ["F", "4e", 0, 0, 0.2054], ["F", "8g", 0, 0.5, 0.1371]], "relaxed_in": "r²SCAN+U (U = 1 eV on V)", "starting_structure": "a calculated one from the Alexandria database"}, "ground_state": {"method": "r²SCAN+U", "program": "dft", "energy_above_hull_meV_per_atom": 0, "magnetic_order": "antiferromagnetic"}, "notes_on_the_results": {"notes": ["Holes: 81 mₑ in the ab plane and 320 along c, with a harmonic mean of 110. Their density-of-states mass, with all bands and valleys, is 52 mₑ. Two bands of one spin meet at the edge, to within 5 meV.", "The magnetic cell is twice as large as the crystal's primitive cell. That folds the bands, so the next band can be the same one, brought from another wavevector."], "on_the_method": {"known_error": "We have no test on magnets or on bands as narrow as its holes', whose masses depend strongly on the functional and the U, and whose real carriers often hop as small polarons."}}, "run_times": {"this_property": ["r²SCAN+U single point with band energies, 6 runs (34 atoms, 80 k-points, spin-polarised): from 33 s (bands at 1 k-point) to 6.2 min (bands at 320 k-points) on 16 vCPUs (Intel Xeon), summing to 16 min.", "BoltzTraP2, band interpolation and Boltzmann transport (34 atoms, 20 bands, 169 irreducible k-points): 6 s on 4 vCPUs (AMD EPYC).", "Together these used 4.3 vCPU-hours."]}}